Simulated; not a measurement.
{"film": "amorphous In–Ga–Zn oxide (In:Ga:Zn = 10:1:1)", "defect": "one H in an oxygen vacancy", "method": "Plane-wave PAW DFT in VASP 6.6.1, with the potentials In_d, Ga_d_GW, Zn, O and H, at 450 eV, in a periodic amorphous cell of about 72 metal atoms, made self-consistent at the one k-point (¼, ¼, ¼). Each run begins with a rough one in PBEsol, which in a charged cell gives a BRMIX warning, as it starts from neutral atoms. Every run is a single point at a structure that r²SCAN relaxed in our DFT code, in a cell that a learned potential had quenched. A defect's structure is a minimum from a search about one site. It needn't be the lowest there, nor its charge the stable one. The cell has one defect for about 100 O, and a uniform background cancels any charge. Its O are matched to the perfect film's by the least movement, which also names any vacant site, and a distance from the defect is from the nearest of that site and its H. r²SCAN and LAK are meta-GGAs, and HSE06 is a screened hybrid. A quadrupole coupling, as NMR sees it, is C_Q = eQV_zz/h, where V_zz is the largest principal value in size of the electric field gradient at the nucleus, with the atoms at rest and no spin. η is that tensor's asymmetry, from 0 to 1, and near 1 the sign of C_Q means little. Q is 2.85783 for ²H, −25.58 for ¹⁷O, 772 for ¹¹⁵In, 107 for ⁷¹Ga and 122 for ⁶⁷Zn, in mb (Pyykkö, Mol. Phys. 116, 1328, 2018), the last good to 8%. The cores are frozen, so their polarisation is left out. The atoms described are any H, any hydroxyl's O, the nearest metal to any H on metal and, where electrons are trapped, the nearby metal or pair of metals whose spheres gain most s electrons in r²SCAN. Beside an H, those must also match the metals that hold the electrons in our DFT code. If that leaves no O or no metal, the most changed one is added, which is that within 4 Å whose 1s level the defect moves most, up or down. In, Ga and Zn count as bonded to O within 2.65, 2.35 and 2.5 Å, and to H within 2.45, 2.2 and 2.25, and H to O within 1.3.", "film's_making": "The film is modelled by 7 cubic, periodic and stoichiometric cells of 177 atoms, with no surface and no hydrogen of their own. A learned potential cooled each from a melt, at 30 K/ps from 1,900 to 700 K, at no pressure. Most compositions were cooled more slowly, but those like this one then tend to crystallise. 1 more of this film's cells was dropped for beginning to crystallise. r²SCAN relaxed the cells to zero pressure, though a cube keeps a shear stress of about 1 GPa, and aged them: it put a vacancy (neutral, and +2) or a proton at each O, or a hydride beside each metal atom, relaxed, undid that and relaxed again, and kept any form that was over 0.04 eV lower with no O–O or metal–metal bond. A wider search can still find lower ones. A sputtered or ALD film isn't made so, and its structure may differ.", "known_errors": "Against PySCF's r²SCAN with all electrons in 11 small molecules, the gradients at In, Ga and Zn were on average 10 to 12% too small with the usual potentials, and 2 to 4% with semicore ones, which free the next s and p shells. With either they were about 4% too small at O, and 3% too large at H. In four cells of amorphous InGaZnO₄, semicore potentials raised In's by 10%, Ga's by 9% and Zn's by 4%. No value here is corrected for that. In five defects' cells with the usual potentials, a cutoff of 600 eV or four k-points moved an element's in r²SCAN by under 1% on average. No larger cell was tried, and no second code has repeated a film.", "lab_check": "Against seven measured couplings of Zn, Ga and O in crystalline oxides and hydroxides, r²SCAN's median miss was 20%, which misses our bar of 15%, LAK's 20% and HSE06's 18%. r²SCAN's were 20 to 26% too small at three Ga, 43% at the one Zn, and up to 17% too large at three O. With semicore potentials, which we tried afterwards, its median miss was 18%. We found none at In or H, or in a film.", "series": "Quadrupole couplings: single H atoms in oxygen vacancies in amorphous In–Ga–Zn oxide (In:Ga:Zn = 10:1:1)", "cell": {"name": "cell 6, site 133", "atoms_with_no_defect": "In60 Ga6 Zn6 O105", "side_Å": 13.31, "film's_density_g/cm³": 6.57}, "charge": "−1", "hydrogen_is": "H on metal", "metals_about_the_vacant_site_in_the_perfect_film": "In4", "atoms_within_4_Å_of_the_defect_or_described_below,_by_their_numbers_in_this_cell,_xyz_in_Å": "the vacant site: 0.37 0.53 -0.23; H 176: 0.00 0.00 0.00; In 36: 0.53 -1.73 0.40; In 25: -1.45 1.15 -0.59; Zn 70: 1.14 2.57 1.23; O 130: -0.56 1.78 -2.42; In 8: 2.95 1.22 -0.98; O 101: -0.19 -1.40 2.42; In 2: 1.23 0.23 -2.89; O 81: 1.46 -1.91 -1.55; O 157: -1.02 3.00 0.39; O 114: -2.38 -0.44 -1.61; O 139: -2.69 0.48 1.01; O 74: 1.79 3.13 -0.71; O 164: 0.04 1.61 2.60; O 158: 3.03 1.42 1.11; O 103: 2.54 -1.84 1.09; In 58: -1.69 -0.07 2.92; Zn 67: 3.26 -0.29 2.02; In 7: 0.84 3.43 -2.60; In 20: -3.53 -1.37 -0.22; O 168: -2.47 -2.86 0.70; O 170: 0.39 -3.75 1.14", "about_this_form": ["In r²SCAN this form's highest filled level lies over the conduction edge or within 0.3 eV of it, so in a larger cell the band may take its electrons.", "Its H is bonded as at charge +1, and metals nearby trap the two further electrons. Except in Ga-rich films with no In, such forms nearly always lie over their site's form at +1 in HSE06, even with the Fermi level at the conduction edge.", "The film doesn't go back once this defect is undone, so its changes include a lasting rearrangement."], "nuclei": [{"nucleus": "²H of atom 176", "is": "an H on metal", "neighbours_(and_how_many_O_each_metal_has)": "In at 1.86 Å (4 O), In at 1.94 Å (4 O); nearest O at 2.80 and 2.86 Å", "C_Q_MHz": {"r²SCAN": 0.067, "LAK": 0.069, "HSE06": 0.069}, "η": {"r²SCAN": 0.12, "LAK": 0.12, "HSE06": 0.13}}, {"nucleus": "¹⁷O of atom 74", "is": "the most changed O within 4 Å", "neighbours_(and_how_many_O_each_metal_has)": "Zn at 2.12 Å (5 O), In at 2.13 Å (6 O), In at 2.14 Å (6 O), In at 2.26 Å (4 O)", "from_the_defect_Å": 3.0, "in_the_perfect_film": "In at 2.07 Å (6 O), In at 2.08 Å (6 O), In at 2.09 Å (6 O)", "moved_from_there_Å": 0.13, "in_the_perfect_film_in_r²SCAN": {"C_Q_MHz": 4.86, "η": 0.44}, "C_Q_MHz": {"r²SCAN": 2.63, "LAK": 2.54, "HSE06": 2.83}, "η": {"r²SCAN": 0.75, "LAK": 0.75, "HSE06": 0.7}}, {"nucleus": "¹¹⁵In of atom 36", "is": "the nearest metal to an H on metal", "neighbours": "O at 2.13, 2.15, 2.16 and 2.17 Å; H at 1.86 Å; nearest metal In at 3.30 Å", "from_the_defect_Å": 1.86, "in_the_perfect_film": "O at 2.09, 2.13, 2.15, 2.17 and 2.20 Å; nearest metal In at 3.32 Å", "moved_from_there_Å": 0.26, "in_the_perfect_film_in_r²SCAN": {"C_Q_MHz": 264, "η": 0.59}, "C_Q_MHz": {"r²SCAN": 269, "LAK": 265, "HSE06": 283}, "η": {"r²SCAN": 0.34, "LAK": 0.34, "HSE06": 0.31}}, {"nucleus": "¹¹⁵In of atom 8", "is": "a metal with a share of the trapped electrons", "neighbours": "O at 2.10, 2.20, 2.24 and 2.26 Å; nearest metal In at 2.75 Å", "from_the_defect_Å": 2.78, "in_the_perfect_film": "O at 2.08, 2.13, 2.13, 2.22, 2.28 and 2.35 Å; nearest metal In at 3.17 Å", "moved_from_there_Å": 3.05, "s_electrons_gained_in_r²SCAN": 0.17, "in_the_perfect_film_in_r²SCAN": {"C_Q_MHz": -211, "η": 0.92}, "C_Q_MHz": {"r²SCAN": -262, "LAK": -280, "HSE06": -284}, "η": {"r²SCAN": 0.2, "LAK": 0.18, "HSE06": 0.18}}, {"nucleus": "¹¹⁵In of atom 2", "is": "a metal with a share of the trapped electrons", "neighbours": "O at 2.05, 2.23, 2.28, 2.41 and 2.53 Å; nearest metal In at 2.75 Å", "from_the_defect_Å": 2.81, "in_the_perfect_film": "O at 2.08, 2.12, 2.16, 2.28, 2.45 and 2.60 Å; nearest metal In at 3.18 Å", "moved_from_there_Å": 0.25, "s_electrons_gained_in_r²SCAN": 0.13, "in_the_perfect_film_in_r²SCAN": {"C_Q_MHz": -199, "η": 0.92}, "C_Q_MHz": {"r²SCAN": -423, "LAK": -435, "HSE06": -448}, "η": {"r²SCAN": 0.22, "LAK": 0.2, "HSE06": 0.21}}], "other_atoms_within_4_Å": {"columns": "the atom (and its neighbours), its distance from the defect in Å, C_Q in MHz in the perfect film in r²SCAN, the same here in r²SCAN, LAK and HSE06, and η here in r²SCAN", "rows": ["In 25 (4 O and 1 H, was 5 O) 1.94 251 324 318 347 0.06", "Zn 70 (5 O) 2.63 -16.2 16.0 16.4 16.7 0.58", "O 130 (In4) 2.69 1.43 -1.90 -1.75 -2.08 0.94", "O 101 (In3) 2.80 2.92 3.72 3.37 3.99 0.35", "O 81 (In4) 2.86 3.38 -3.82 -3.56 -4.20 0.67", "O 157 (In3Zn, was In4) 2.90 -2.01 2.63 2.45 2.84 0.78", "O 114 (In3) 2.90 4.38 4.80 4.31 5.13 0.05", "O 139 (In4) 2.91 2.32 2.22 2.11 2.32 0.56", "O 164 (In3Zn, was In4) 3.05 2.03 3.75 3.50 3.92 0.52", "O 158 (InZn3, was In2Zn2) 3.12 1.57 -0.78 -0.67 -0.90 0.68", "O 103 (In3Zn) 3.32 -1.32 0.94 0.89 0.96 0.72", "In 58 (6 O) 3.38 -224 -253 -251 -264 0.67", "Zn 67 (4 O) 3.76 -17.6 6.0 6.2 -6.2 0.98", "In 7 (6 O) 3.78 262 243 241 256 0.20", "In 20 (5 O) 3.80 151 194 192 204 0.40", "O 168 (In2Ga) 3.84 4.77 5.20 4.91 5.43 0.44", "O 170 (In4) 3.94 2.91 2.85 2.69 2.97 0.55"]}, "run_times": ["r²SCAN ground state, with core levels and field gradients, in VASP, 2 runs (177 atoms): 793 to 847 s each on 16 vCPUs (AMD EPYC).", "LAK ground state, with core levels and field gradients, in VASP (177 atoms): 806 s on 16 vCPUs (AMD EPYC).", "HSE06 ground state, with core levels and field gradients, in VASP (177 atoms): 3,895 s on 16 vCPUs (Intel Xeon)."]}